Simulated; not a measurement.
{"formula": "Ni7Pt5", "space_group": "C2/m", "property": "Bader charges", "method": {"name": "r²SCAN, with Bader's analysis of the density", "program": "our DFT code", "known_error": "In our tests on over 100 crystals, our DFT code's and VASP's mean charges of an element differed by 0.01 e in the median, and by about 0.3 e at most, in perchlorates, where our DFT code's match a calculation with all the electrons."}, "notes": ["Sites are numbered by element in the order of the structure's list, and are given only where an element's atoms differ by 0.05 e or more.", "A Bader charge is not an oxidation state: in a salt it's usually smaller, and in an alloy it also counts how the atoms share the space.", "Our own script averages the atoms' charges, and gives any maximum of the density on a bond between two like atoms of a non-metal or metalloid to those atoms.", "Electrons between the atoms, as in an electride, count as an atom's unless the density has a maximum there.", "The values leave out spin–orbit coupling.", "The remaining notes are on the crystal's structure and ground state.", "Another structure of this formula, one from Alexandria in space group P2, lies 14 meV per atom below the crystal.", "r²SCAN can give a metal moments that are too large, or that the real one lacks, and can choose the wrong order."], "structure": {"cell": {"a": 7.458, "b": 7.513, "c": 5.815, "beta": 109.09}, "sites": [["Ni", "2a", 0, 0, 0], ["Ni", "4i", 0.155, 0, 0.6629], ["Ni", "8j", 0.0813, 0.2458, 0.3386], ["Pt", "2b", 0, 0.5, 0], ["Pt", "4e", 0.25, 0.25, 0], ["Pt", "4i", 0.3213, 0, 0.3475]], "relaxed_in": "r²SCAN", "starting_structure": "a calculated one from the Alexandria database"}, "values": {"mean_charges_e": {"Ni": 0.3, "Pt": -0.41}, "charges_of_unlike_sites_e": {"Pt1": -0.32, "Pt2": -0.43, "Pt3": -0.45}, "mean_basin_volumes_Å3": {"Ni": 10.4, "Pt": 16.2}}, "ground_state": {"method": "r²SCAN", "program": "our DFT code", "energy_above_hull_meV_per_atom": 38, "magnetic_order": "ferromagnetic"}, "run_times": {"this_property": ["Our DFT code, r²SCAN single point with Bader charges (12 atoms, 784 k-points, spin-polarised): 1.8 min on 16 vCPUs (Intel Xeon)."]}}